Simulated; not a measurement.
{"series": "A molecule breaks one of a surface atom's bonds (the etchant: HCl; the proton's relay: none; the surface: Ge(111), with one H on each top Ge atom; the site: 1; the bond: to *Ge (a back bond); the atom's bonds to the solid: 1; the added atom: Si)", "what_changes": "the atom's end groups", "about": "These values are gathered from the members' own records, and the series may have further members that aren't given here. A pair of members is compared in the methods that have both. The methods disagree on it if two put it in opposite orders, each by more than any stated margin, and it's otherwise too close to tell if one is within that margin. Signs are counted likewise. A percentage is null where the mean size is within the margin. Agreement between methods doesn't show that they're right.", "quantities": [{"quantity": "the barrier from the lowest earlier minimum on the surface to the saddle, in eV", "methods_and_checks": ["Plane-wave PAW DFT on slabs in VASP 6.6.1, with no zero-point terms. A learned potential proposed the structures, r²SCAN+rVV10 converged them, and any other method is a single point on those. Where 17 saddles from the same search were set against experiments, mostly for small molecules on silicon and metals, r²SCAN+rVV10's energy from the gas was off by 0.38 eV on average (70% of their mean size), and too low in 16. Against seven measured activation energies of eliminations from silanes, halodisilanes and germanes in the gas, r²SCAN+rVV10 with zero-point terms was off by 0.18 eV on average (8%), and missed our mark on the changes between like reactions (0.28 eV off, or about 100% of their mean size). On those molecules ωB97M-V (7%) and CCSD(T) (5%) met our marks. The highest step of one atom's removal didn't predict the measured activation energies of eight whole etches of Si and SiO₂, and missed our mark. Three of those, all by halogens or their atoms, had a stage for which no path to a stable product was found, and the other five were off by 0.8 eV on average (about 80%). These checks, and any counts of repeated searches, are from calculations in our DFT code, another code. The quickest 26 of 28 steps that were searched afresh in both codes had the same sort of outcome, though in one a search found only a part of the path. Their r²SCAN+rVV10 barriers and other energies differed by a mean 0.018 eV (under 2%), and by at most 0.05 eV but for two reaction energies (0.13 and 0.28 eV), whose searches probably found different products. The other 2 weren't compared. RPBE has no dispersion term, so can put a state that dispersion binds, as it does a large adsorbed molecule, far too high. The methods' agreement is therefore also counted without it. A value “on a cluster” is a hybrid's on the slab, corrected to the named method on a cluster that is cut from it, and so isn't independent of that hybrid's."], "members": [{"member": "(OH)₃", "r²SCAN+rVV10": 1.13, "HSE06-D3(BJ)": 1.28, "rev-vdW-DF2": 1.1, "RPBE": 1.37, "ωB97M-V on a cluster": 1.43}, {"member": "Br₃", "r²SCAN+rVV10": 2.05, "HSE06-D3(BJ)": 2.22, "rev-vdW-DF2": 1.88, "RPBE": 2.05, "ωB97M-V on a cluster": 2.4}, {"member": "Cl₃", "r²SCAN+rVV10": 1.93, "HSE06-D3(BJ)": 2.1, "rev-vdW-DF2": 1.78, "RPBE": 1.99, "ωB97M-V on a cluster": 2.27}, {"member": "F₃", "r²SCAN+rVV10": 1.44, "HSE06-D3(BJ)": 1.64, "rev-vdW-DF2": 1.43, "RPBE": 1.74, "ωB97M-V on a cluster": 1.82}, {"member": "H(OH)₂", "r²SCAN+rVV10": 1.15, "CCSD(T) on a cluster": 1.48, "HSE06-D3(BJ)": 1.27, "rev-vdW-DF2": 1.1, "RPBE": 1.37, "ωB97M-V on a cluster": 1.4}, {"member": "HCl₂", "r²SCAN+rVV10": 1.47, "HSE06-D3(BJ)": 1.61, "rev-vdW-DF2": 1.41, "RPBE": 1.63, "ωB97M-V on a cluster": 1.76}, {"member": "HF₂", "r²SCAN+rVV10": 1.21, "CCSD(T) on a cluster": 1.65, "HSE06-D3(BJ)": 1.39, "rev-vdW-DF2": 1.19, "RPBE": 1.51, "ωB97M-V on a cluster": 1.56}, {"member": "H₂(OH)", "r²SCAN+rVV10": 1.28, "CCSD(T) on a cluster": 1.62, "HSE06-D3(BJ)": 1.4, "rev-vdW-DF2": 1.22, "RPBE": 1.49, "ωB97M-V on a cluster": 1.53}, {"member": "H₂Cl", "r²SCAN+rVV10": 1.4, "CCSD(T) on a cluster": 1.74, "HSE06-D3(BJ)": 1.52, "rev-vdW-DF2": 1.34, "RPBE": 1.6, "ωB97M-V on a cluster": 1.66}, {"member": "H₂F", "r²SCAN+rVV10": 1.11, "CCSD(T) on a cluster": 1.51, "HSE06-D3(BJ)": 1.25, "rev-vdW-DF2": 1.06, "RPBE": 1.35, "ωB97M-V on a cluster": 1.41}, {"member": "H₃", "r²SCAN+rVV10": 1.32, "CCSD(T) on a cluster": 1.66, "HSE06-D3(BJ)": 1.43, "rev-vdW-DF2": 1.26, "RPBE": 1.52, "ωB97M-V on a cluster": 1.56}, {"member": "I₃", "r²SCAN+rVV10": 2.01, "HSE06-D3(BJ)": 2.24, "rev-vdW-DF2": 1.83, "RPBE": 1.97, "ωB97M-V on a cluster": 2.38}], "agreement": {"margin": 0.03, "all methods but RPBE and ωB97M-V on a cluster and CCSD(T) on a cluster": {"on_each_member's_sign": {"agree": 12, "disagree": 0}, "on_each_pair's_order": {"agree": 59, "disagree": 0, "too_close_to_tell": 7}}, "all methods": {"on_each_member's_sign": {"agree": 12, "disagree": 0}, "on_each_pair's_order": {"agree": 56, "disagree": 0, "too_close_to_tell": 10}}, "HSE06-D3(BJ) against r²SCAN+rVV10": {"on_each_member's_sign": {"agree": 12, "disagree": 0}, "on_each_pair's_order": {"agree": 59, "disagree": 0, "too_close_to_tell": 7}, "mean_difference": 0.154, "mean_absolute_difference_as_percent_of_the_mean_size": 10.6, "mean_absolute_difference_in_changes_between_members_as_percent_of_their_mean_size": 11.0}, "rev-vdW-DF2 against r²SCAN+rVV10": {"on_each_member's_sign": {"agree": 12, "disagree": 0}, "on_each_pair's_order": {"agree": 62, "disagree": 0, "too_close_to_tell": 4}, "mean_difference": -0.075, "mean_absolute_difference_as_percent_of_the_mean_size": 5.1, "mean_absolute_difference_in_changes_between_members_as_percent_of_their_mean_size": 16.2}, "RPBE against r²SCAN+rVV10": {"on_each_member's_sign": {"agree": 12, "disagree": 0}, "on_each_pair's_order": {"agree": 57, "disagree": 0, "too_close_to_tell": 9}, "mean_difference": 0.174, "mean_absolute_difference_as_percent_of_the_mean_size": 12.4, "mean_absolute_difference_in_changes_between_members_as_percent_of_their_mean_size": 31.9}, "ωB97M-V on a cluster against r²SCAN+rVV10": {"on_each_member's_sign": {"agree": 12, "disagree": 0}, "on_each_pair's_order": {"agree": 58, "disagree": 0, "too_close_to_tell": 8}, "mean_difference": 0.307, "mean_absolute_difference_as_percent_of_the_mean_size": 21.0, "mean_absolute_difference_in_changes_between_members_as_percent_of_their_mean_size": 15.3}, "CCSD(T) on a cluster against r²SCAN+rVV10": {"on_each_member's_sign": {"agree": 6, "disagree": 0}, "on_each_pair's_order": {"agree": 12, "disagree": 0, "too_close_to_tell": 3}, "mean_difference": 0.365, "mean_absolute_difference_as_percent_of_the_mean_size": 29.3, "mean_absolute_difference_in_changes_between_members_as_percent_of_their_mean_size": 36.0}}}, {"quantity": "the largest rise on the whole way from the reactants to the products, any desorption included, in eV", "methods_and_checks": ["Plane-wave PAW DFT on slabs in VASP 6.6.1, with no zero-point terms. A learned potential proposed the structures, r²SCAN+rVV10 converged them, and any other method is a single point on those. Where 17 saddles from the same search were set against experiments, mostly for small molecules on silicon and metals, r²SCAN+rVV10's energy from the gas was off by 0.38 eV on average (70% of their mean size), and too low in 16. Against seven measured activation energies of eliminations from silanes, halodisilanes and germanes in the gas, r²SCAN+rVV10 with zero-point terms was off by 0.18 eV on average (8%), and missed our mark on the changes between like reactions (0.28 eV off, or about 100% of their mean size). On those molecules ωB97M-V (7%) and CCSD(T) (5%) met our marks. The highest step of one atom's removal didn't predict the measured activation energies of eight whole etches of Si and SiO₂, and missed our mark. Three of those, all by halogens or their atoms, had a stage for which no path to a stable product was found, and the other five were off by 0.8 eV on average (about 80%). These checks, and any counts of repeated searches, are from calculations in our DFT code, another code. The quickest 26 of 28 steps that were searched afresh in both codes had the same sort of outcome, though in one a search found only a part of the path. Their r²SCAN+rVV10 barriers and other energies differed by a mean 0.018 eV (under 2%), and by at most 0.05 eV but for two reaction energies (0.13 and 0.28 eV), whose searches probably found different products. The other 2 weren't compared. RPBE has no dispersion term, so can put a state that dispersion binds, as it does a large adsorbed molecule, far too high. The methods' agreement is therefore also counted without it. A value “on a cluster” is a hybrid's on the slab, corrected to the named method on a cluster that is cut from it, and so isn't independent of that hybrid's."], "members": [{"member": "(OH)₃", "r²SCAN+rVV10": 1.13, "HSE06-D3(BJ)": 1.28, "rev-vdW-DF2": 1.1, "RPBE": 1.37, "ωB97M-V on a cluster": 1.43}, {"member": "Br₃", "r²SCAN+rVV10": 2.05, "HSE06-D3(BJ)": 2.22, "rev-vdW-DF2": 1.88, "RPBE": 2.14, "ωB97M-V on a cluster": 2.4}, {"member": "Cl₃", "r²SCAN+rVV10": 1.93, "HSE06-D3(BJ)": 2.1, "rev-vdW-DF2": 1.78, "RPBE": 2.08, "ωB97M-V on a cluster": 2.27}, {"member": "F₃", "r²SCAN+rVV10": 1.44, "HSE06-D3(BJ)": 1.64, "rev-vdW-DF2": 1.43, "RPBE": 1.79, "ωB97M-V on a cluster": 1.82}, {"member": "H(OH)₂", "r²SCAN+rVV10": 1.15, "CCSD(T) on a cluster": 1.48, "HSE06-D3(BJ)": 1.27, "rev-vdW-DF2": 1.1, "RPBE": 1.37, "ωB97M-V on a cluster": 1.4}, {"member": "HCl₂", "r²SCAN+rVV10": 1.47, "HSE06-D3(BJ)": 1.61, "rev-vdW-DF2": 1.41, "RPBE": 1.69, "ωB97M-V on a cluster": 1.76}, {"member": "HF₂", "r²SCAN+rVV10": 1.21, "CCSD(T) on a cluster": 1.65, "HSE06-D3(BJ)": 1.39, "rev-vdW-DF2": 1.19, "RPBE": 1.51, "ωB97M-V on a cluster": 1.56}, {"member": "H₂(OH)", "r²SCAN+rVV10": 1.28, "CCSD(T) on a cluster": 1.62, "HSE06-D3(BJ)": 1.4, "rev-vdW-DF2": 1.22, "RPBE": 1.49, "ωB97M-V on a cluster": 1.53}, {"member": "H₂Cl", "r²SCAN+rVV10": 1.4, "CCSD(T) on a cluster": 1.74, "HSE06-D3(BJ)": 1.52, "rev-vdW-DF2": 1.34, "RPBE": 1.6, "ωB97M-V on a cluster": 1.66}, {"member": "H₂F", "r²SCAN+rVV10": 1.11, "CCSD(T) on a cluster": 1.51, "HSE06-D3(BJ)": 1.25, "rev-vdW-DF2": 1.06, "RPBE": 1.39, "ωB97M-V on a cluster": 1.41}, {"member": "H₃", "r²SCAN+rVV10": 1.32, "CCSD(T) on a cluster": 1.66, "HSE06-D3(BJ)": 1.43, "rev-vdW-DF2": 1.26, "RPBE": 1.57, "ωB97M-V on a cluster": 1.56}, {"member": "I₃", "r²SCAN+rVV10": 2.01, "HSE06-D3(BJ)": 2.24, "rev-vdW-DF2": 1.83, "RPBE": 2.02, "ωB97M-V on a cluster": 2.38}], "agreement": {"margin": 0.03, "all methods but RPBE and ωB97M-V on a cluster and CCSD(T) on a cluster": {"on_each_member's_sign": {"agree": 12, "disagree": 0}, "on_each_pair's_order": {"agree": 59, "disagree": 0, "too_close_to_tell": 7}}, "all methods": {"on_each_member's_sign": {"agree": 12, "disagree": 0}, "on_each_pair's_order": {"agree": 56, "disagree": 1, "too_close_to_tell": 9}}, "HSE06-D3(BJ) against r²SCAN+rVV10": {"on_each_member's_sign": {"agree": 12, "disagree": 0}, "on_each_pair's_order": {"agree": 59, "disagree": 0, "too_close_to_tell": 7}, "mean_difference": 0.154, "mean_absolute_difference_as_percent_of_the_mean_size": 10.6, "mean_absolute_difference_in_changes_between_members_as_percent_of_their_mean_size": 11.0}, "rev-vdW-DF2 against r²SCAN+rVV10": {"on_each_member's_sign": {"agree": 12, "disagree": 0}, "on_each_pair's_order": {"agree": 62, "disagree": 0, "too_close_to_tell": 4}, "mean_difference": -0.075, "mean_absolute_difference_as_percent_of_the_mean_size": 5.1, "mean_absolute_difference_in_changes_between_members_as_percent_of_their_mean_size": 16.2}, "RPBE against r²SCAN+rVV10": {"on_each_member's_sign": {"agree": 12, "disagree": 0}, "on_each_pair's_order": {"agree": 59, "disagree": 1, "too_close_to_tell": 6}, "mean_difference": 0.21, "mean_absolute_difference_as_percent_of_the_mean_size": 14.4, "mean_absolute_difference_in_changes_between_members_as_percent_of_their_mean_size": 26.9}, "ωB97M-V on a cluster against r²SCAN+rVV10": {"on_each_member's_sign": {"agree": 12, "disagree": 0}, "on_each_pair's_order": {"agree": 58, "disagree": 0, "too_close_to_tell": 8}, "mean_difference": 0.307, "mean_absolute_difference_as_percent_of_the_mean_size": 21.0, "mean_absolute_difference_in_changes_between_members_as_percent_of_their_mean_size": 15.3}, "CCSD(T) on a cluster against r²SCAN+rVV10": {"on_each_member's_sign": {"agree": 6, "disagree": 0}, "on_each_pair's_order": {"agree": 12, "disagree": 0, "too_close_to_tell": 3}, "mean_difference": 0.365, "mean_absolute_difference_as_percent_of_the_mean_size": 29.3, "mean_absolute_difference_in_changes_between_members_as_percent_of_their_mean_size": 36.0}}}, {"quantity": "the saddle's energy from the gas, in eV", "methods_and_checks": ["Plane-wave PAW DFT on slabs in VASP 6.6.1, with no zero-point terms. A learned potential proposed the structures, r²SCAN+rVV10 converged them, and any other method is a single point on those. Where 17 saddles from the same search were set against experiments, mostly for small molecules on silicon and metals, r²SCAN+rVV10's energy from the gas was off by 0.38 eV on average (70% of their mean size), and too low in 16. Against seven measured activation energies of eliminations from silanes, halodisilanes and germanes in the gas, r²SCAN+rVV10 with zero-point terms was off by 0.18 eV on average (8%), and missed our mark on the changes between like reactions (0.28 eV off, or about 100% of their mean size). On those molecules ωB97M-V (7%) and CCSD(T) (5%) met our marks. The highest step of one atom's removal didn't predict the measured activation energies of eight whole etches of Si and SiO₂, and missed our mark. Three of those, all by halogens or their atoms, had a stage for which no path to a stable product was found, and the other five were off by 0.8 eV on average (about 80%). These checks, and any counts of repeated searches, are from calculations in our DFT code, another code. The quickest 26 of 28 steps that were searched afresh in both codes had the same sort of outcome, though in one a search found only a part of the path. Their r²SCAN+rVV10 barriers and other energies differed by a mean 0.018 eV (under 2%), and by at most 0.05 eV but for two reaction energies (0.13 and 0.28 eV), whose searches probably found different products. The other 2 weren't compared. RPBE has no dispersion term, so can put a state that dispersion binds, as it does a large adsorbed molecule, far too high. The methods' agreement is therefore also counted without it. A value “on a cluster” is a hybrid's on the slab, corrected to the named method on a cluster that is cut from it, and so isn't independent of that hybrid's."], "members": [{"member": "(OH)₃", "r²SCAN+rVV10": 0.75, "HSE06-D3(BJ)": 0.89, "rev-vdW-DF2": 0.74, "RPBE": 1.31, "ωB97M-V on a cluster": 1.09}, {"member": "Br₃", "r²SCAN+rVV10": 1.84, "HSE06-D3(BJ)": 1.97, "rev-vdW-DF2": 1.68, "RPBE": 2.14, "ωB97M-V on a cluster": 2.17}, {"member": "Cl₃", "r²SCAN+rVV10": 1.73, "HSE06-D3(BJ)": 1.86, "rev-vdW-DF2": 1.59, "RPBE": 2.08, "ωB97M-V on a cluster": 2.06}, {"member": "F₃", "r²SCAN+rVV10": 1.25, "HSE06-D3(BJ)": 1.41, "rev-vdW-DF2": 1.25, "RPBE": 1.79, "ωB97M-V on a cluster": 1.62}, {"member": "H(OH)₂", "r²SCAN+rVV10": 0.81, "CCSD(T) on a cluster": 1.19, "HSE06-D3(BJ)": 0.92, "rev-vdW-DF2": 0.77, "RPBE": 1.32, "ωB97M-V on a cluster": 1.09}, {"member": "HCl₂", "r²SCAN+rVV10": 1.27, "HSE06-D3(BJ)": 1.37, "rev-vdW-DF2": 1.2, "RPBE": 1.69, "ωB97M-V on a cluster": 1.55}, {"member": "HF₂", "r²SCAN+rVV10": 1.02, "CCSD(T) on a cluster": 1.45, "HSE06-D3(BJ)": 1.16, "rev-vdW-DF2": 1.0, "RPBE": 1.53, "ωB97M-V on a cluster": 1.35}, {"member": "H₂(OH)", "r²SCAN+rVV10": 0.97, "CCSD(T) on a cluster": 1.33, "HSE06-D3(BJ)": 1.06, "rev-vdW-DF2": 0.91, "RPBE": 1.46, "ωB97M-V on a cluster": 1.23}, {"member": "H₂Cl", "r²SCAN+rVV10": 1.19, "CCSD(T) on a cluster": 1.53, "HSE06-D3(BJ)": 1.28, "rev-vdW-DF2": 1.12, "RPBE": 1.63, "ωB97M-V on a cluster": 1.45}, {"member": "H₂F", "r²SCAN+rVV10": 0.89, "CCSD(T) on a cluster": 1.29, "HSE06-D3(BJ)": 1.0, "rev-vdW-DF2": 0.85, "RPBE": 1.39, "ωB97M-V on a cluster": 1.18}, {"member": "H₃", "r²SCAN+rVV10": 1.16, "CCSD(T) on a cluster": 1.48, "HSE06-D3(BJ)": 1.22, "rev-vdW-DF2": 1.08, "RPBE": 1.57, "ωB97M-V on a cluster": 1.38}, {"member": "I₃", "r²SCAN+rVV10": 1.78, "HSE06-D3(BJ)": 1.96, "rev-vdW-DF2": 1.59, "RPBE": 2.02, "ωB97M-V on a cluster": 2.15}], "agreement": {"margin": 0.03, "all methods but RPBE and ωB97M-V on a cluster and CCSD(T) on a cluster": {"on_each_member's_sign": {"agree": 12, "disagree": 0}, "on_each_pair's_order": {"agree": 61, "disagree": 0, "too_close_to_tell": 5}}, "all methods": {"on_each_member's_sign": {"agree": 12, "disagree": 0}, "on_each_pair's_order": {"agree": 60, "disagree": 1, "too_close_to_tell": 5}}, "HSE06-D3(BJ) against r²SCAN+rVV10": {"on_each_member's_sign": {"agree": 12, "disagree": 0}, "on_each_pair's_order": {"agree": 62, "disagree": 0, "too_close_to_tell": 4}, "mean_difference": 0.12, "mean_absolute_difference_as_percent_of_the_mean_size": 9.8, "mean_absolute_difference_in_changes_between_members_as_percent_of_their_mean_size": 9.0}, "rev-vdW-DF2 against r²SCAN+rVV10": {"on_each_member's_sign": {"agree": 12, "disagree": 0}, "on_each_pair's_order": {"agree": 62, "disagree": 0, "too_close_to_tell": 4}, "mean_difference": -0.0733, "mean_absolute_difference_as_percent_of_the_mean_size": 6.0, "mean_absolute_difference_in_changes_between_members_as_percent_of_their_mean_size": 15.9}, "RPBE against r²SCAN+rVV10": {"on_each_member's_sign": {"agree": 12, "disagree": 0}, "on_each_pair's_order": {"agree": 62, "disagree": 1, "too_close_to_tell": 3}, "mean_difference": 0.439, "mean_absolute_difference_as_percent_of_the_mean_size": 35.9, "mean_absolute_difference_in_changes_between_members_as_percent_of_their_mean_size": 26.3}, "ωB97M-V on a cluster against r²SCAN+rVV10": {"on_each_member's_sign": {"agree": 12, "disagree": 0}, "on_each_pair's_order": {"agree": 61, "disagree": 0, "too_close_to_tell": 5}, "mean_difference": 0.305, "mean_absolute_difference_as_percent_of_the_mean_size": 25.0, "mean_absolute_difference_in_changes_between_members_as_percent_of_their_mean_size": 12.6}, "CCSD(T) on a cluster against r²SCAN+rVV10": {"on_each_member's_sign": {"agree": 6, "disagree": 0}, "on_each_pair's_order": {"agree": 13, "disagree": 0, "too_close_to_tell": 2}, "mean_difference": 0.372, "mean_absolute_difference_as_percent_of_the_mean_size": 36.9, "mean_absolute_difference_in_changes_between_members_as_percent_of_their_mean_size": 27.2}}}, {"quantity": "the adsorption energy, in eV", "methods_and_checks": ["Plane-wave PAW DFT on slabs in VASP 6.6.1, with no zero-point terms. A learned potential proposed the structures, r²SCAN+rVV10 converged them, and any other method is a single point on those. Where 17 saddles from the same search were set against experiments, mostly for small molecules on silicon and metals, r²SCAN+rVV10's energy from the gas was off by 0.38 eV on average (70% of their mean size), and too low in 16. Against seven measured activation energies of eliminations from silanes, halodisilanes and germanes in the gas, r²SCAN+rVV10 with zero-point terms was off by 0.18 eV on average (8%), and missed our mark on the changes between like reactions (0.28 eV off, or about 100% of their mean size). On those molecules ωB97M-V (7%) and CCSD(T) (5%) met our marks. The highest step of one atom's removal didn't predict the measured activation energies of eight whole etches of Si and SiO₂, and missed our mark. Three of those, all by halogens or their atoms, had a stage for which no path to a stable product was found, and the other five were off by 0.8 eV on average (about 80%). These checks, and any counts of repeated searches, are from calculations in our DFT code, another code. The quickest 26 of 28 steps that were searched afresh in both codes had the same sort of outcome, though in one a search found only a part of the path. Their r²SCAN+rVV10 barriers and other energies differed by a mean 0.018 eV (under 2%), and by at most 0.05 eV but for two reaction energies (0.13 and 0.28 eV), whose searches probably found different products. The other 2 weren't compared. RPBE has no dispersion term, so can put a state that dispersion binds, as it does a large adsorbed molecule, far too high. The methods' agreement is therefore also counted without it. A value “on a cluster” is a hybrid's on the slab, corrected to the named method on a cluster that is cut from it, and so isn't independent of that hybrid's."], "members": [{"member": "(OH)₃", "r²SCAN+rVV10": -0.39, "HSE06-D3(BJ)": -0.39, "rev-vdW-DF2": -0.36, "RPBE": -0.06, "ωB97M-V on a cluster": -0.35}, {"member": "Br₃", "r²SCAN+rVV10": -0.21, "HSE06-D3(BJ)": -0.26, "rev-vdW-DF2": -0.2, "RPBE": 0.1, "ωB97M-V on a cluster": -0.23}, {"member": "Cl₃", "r²SCAN+rVV10": -0.2, "HSE06-D3(BJ)": -0.24, "rev-vdW-DF2": -0.19, "RPBE": 0.08, "ωB97M-V on a cluster": -0.21}, {"member": "F₃", "r²SCAN+rVV10": -0.19, "HSE06-D3(BJ)": -0.22, "rev-vdW-DF2": -0.18, "RPBE": 0.05, "ωB97M-V on a cluster": -0.2}, {"member": "H(OH)₂", "r²SCAN+rVV10": -0.34, "CCSD(T) on a cluster": -0.3, "HSE06-D3(BJ)": -0.35, "rev-vdW-DF2": -0.33, "RPBE": -0.04, "ωB97M-V on a cluster": -0.31}, {"member": "HCl₂", "r²SCAN+rVV10": -0.2, "HSE06-D3(BJ)": -0.24, "rev-vdW-DF2": -0.21, "RPBE": 0.06, "ωB97M-V on a cluster": -0.21}, {"member": "HF₂", "r²SCAN+rVV10": -0.19, "CCSD(T) on a cluster": -0.2, "HSE06-D3(BJ)": -0.23, "rev-vdW-DF2": -0.19, "RPBE": 0.02, "ωB97M-V on a cluster": -0.21}, {"member": "H₂(OH)", "r²SCAN+rVV10": -0.31, "CCSD(T) on a cluster": -0.28, "HSE06-D3(BJ)": -0.34, "rev-vdW-DF2": -0.3, "RPBE": -0.03, "ωB97M-V on a cluster": -0.29}, {"member": "H₂Cl", "r²SCAN+rVV10": -0.21, "CCSD(T) on a cluster": -0.2, "HSE06-D3(BJ)": -0.25, "rev-vdW-DF2": -0.22, "RPBE": 0.02, "ωB97M-V on a cluster": -0.21}, {"member": "H₂F", "r²SCAN+rVV10": -0.22, "CCSD(T) on a cluster": -0.23, "HSE06-D3(BJ)": -0.25, "rev-vdW-DF2": -0.21, "RPBE": 0.04, "ωB97M-V on a cluster": -0.23}, {"member": "H₃", "r²SCAN+rVV10": -0.16, "CCSD(T) on a cluster": -0.18, "HSE06-D3(BJ)": -0.2, "rev-vdW-DF2": -0.18, "RPBE": 0.04, "ωB97M-V on a cluster": -0.18}, {"member": "I₃", "r²SCAN+rVV10": -0.23, "HSE06-D3(BJ)": -0.27, "rev-vdW-DF2": -0.24, "RPBE": 0.06, "ωB97M-V on a cluster": -0.23}], "agreement": {"margin": 0.03, "all methods but RPBE and ωB97M-V on a cluster and CCSD(T) on a cluster": {"on_each_member's_sign": {"agree": 12, "disagree": 0}, "on_each_pair's_order": {"agree": 32, "disagree": 0, "too_close_to_tell": 34}}, "all methods": {"on_each_member's_sign": {"agree": 2, "disagree": 7, "too_close_to_tell": 3}, "on_each_pair's_order": {"agree": 27, "disagree": 4, "too_close_to_tell": 35}}, "HSE06-D3(BJ) against r²SCAN+rVV10": {"on_each_member's_sign": {"agree": 12, "disagree": 0}, "on_each_pair's_order": {"agree": 37, "disagree": 0, "too_close_to_tell": 29}, "mean_difference": -0.0325, "mean_absolute_difference_as_percent_of_the_mean_size": 13.7, "mean_absolute_difference_in_changes_between_members_as_percent_of_their_mean_size": 19.7}, "rev-vdW-DF2 against r²SCAN+rVV10": {"on_each_member's_sign": {"agree": 12, "disagree": 0}, "on_each_pair's_order": {"agree": 32, "disagree": 0, "too_close_to_tell": 34}, "mean_difference": 0.00333, "mean_absolute_difference_as_percent_of_the_mean_size": 4.9, "mean_absolute_difference_in_changes_between_members_as_percent_of_their_mean_size": 20.3}, "RPBE against r²SCAN+rVV10": {"on_each_member's_sign": {"agree": 2, "disagree": 7, "too_close_to_tell": 3}, "on_each_pair's_order": {"agree": 27, "disagree": 3, "too_close_to_tell": 36}, "mean_difference": 0.266, "mean_absolute_difference_as_percent_of_the_mean_size": 111.9, "mean_absolute_difference_in_changes_between_members_as_percent_of_their_mean_size": 63.9}, "ωB97M-V on a cluster against r²SCAN+rVV10": {"on_each_member's_sign": {"agree": 12, "disagree": 0}, "on_each_pair's_order": {"agree": 32, "disagree": 0, "too_close_to_tell": 34}, "mean_difference": -0.000833, "mean_absolute_difference_as_percent_of_the_mean_size": 6.7, "mean_absolute_difference_in_changes_between_members_as_percent_of_their_mean_size": 29.8}, "CCSD(T) on a cluster against r²SCAN+rVV10": {"on_each_member's_sign": {"agree": 6, "disagree": 0}, "on_each_pair's_order": {"agree": 9, "disagree": 0, "too_close_to_tell": 6}, "mean_difference": 0.00667, "mean_absolute_difference_as_percent_of_the_mean_size": 8.4, "mean_absolute_difference_in_changes_between_members_as_percent_of_their_mean_size": 34.6}}}, {"quantity": "the reaction energy, in eV", "methods_and_checks": ["Plane-wave PAW DFT on slabs in VASP 6.6.1, with no zero-point terms. A learned potential proposed the structures, r²SCAN+rVV10 converged them, and any other method is a single point on those. Where 17 saddles from the same search were set against experiments, mostly for small molecules on silicon and metals, r²SCAN+rVV10's energy from the gas was off by 0.38 eV on average (70% of their mean size), and too low in 16. Against seven measured activation energies of eliminations from silanes, halodisilanes and germanes in the gas, r²SCAN+rVV10 with zero-point terms was off by 0.18 eV on average (8%), and missed our mark on the changes between like reactions (0.28 eV off, or about 100% of their mean size). On those molecules ωB97M-V (7%) and CCSD(T) (5%) met our marks. The highest step of one atom's removal didn't predict the measured activation energies of eight whole etches of Si and SiO₂, and missed our mark. Three of those, all by halogens or their atoms, had a stage for which no path to a stable product was found, and the other five were off by 0.8 eV on average (about 80%). These checks, and any counts of repeated searches, are from calculations in our DFT code, another code. The quickest 26 of 28 steps that were searched afresh in both codes had the same sort of outcome, though in one a search found only a part of the path. Their r²SCAN+rVV10 barriers and other energies differed by a mean 0.018 eV (under 2%), and by at most 0.05 eV but for two reaction energies (0.13 and 0.28 eV), whose searches probably found different products. The other 2 weren't compared. RPBE has no dispersion term, so can put a state that dispersion binds, as it does a large adsorbed molecule, far too high. The methods' agreement is therefore also counted without it. A value “on a cluster” is a hybrid's on the slab, corrected to the named method on a cluster that is cut from it, and so isn't independent of that hybrid's."], "members": [{"member": "(OH)₃", "r²SCAN+rVV10": -0.62, "HSE06-D3(BJ)": -0.44, "rev-vdW-DF2": -0.49, "RPBE": -0.87, "ωB97M-V on a cluster": -0.56}, {"member": "Br₃", "r²SCAN+rVV10": -0.24, "HSE06-D3(BJ)": 0.14, "rev-vdW-DF2": -0.08, "RPBE": -0.8, "ωB97M-V on a cluster": -0.05}, {"member": "Cl₃", "r²SCAN+rVV10": -0.33, "HSE06-D3(BJ)": -0.03, "rev-vdW-DF2": -0.19, "RPBE": -0.77, "ωB97M-V on a cluster": -0.19}, {"member": "F₃", "r²SCAN+rVV10": -0.57, "HSE06-D3(BJ)": -0.4, "rev-vdW-DF2": -0.43, "RPBE": -0.66, "ωB97M-V on a cluster": -0.51}, {"member": "H(OH)₂", "r²SCAN+rVV10": -0.72, "CCSD(T) on a cluster": -0.63, "HSE06-D3(BJ)": -0.54, "rev-vdW-DF2": -0.61, "RPBE": -0.94, "ωB97M-V on a cluster": -0.68}, {"member": "HCl₂", "r²SCAN+rVV10": -0.47, "HSE06-D3(BJ)": -0.2, "rev-vdW-DF2": -0.36, "RPBE": -0.81, "ωB97M-V on a cluster": -0.36}, {"member": "HF₂", "r²SCAN+rVV10": -0.74, "CCSD(T) on a cluster": -0.68, "HSE06-D3(BJ)": -0.56, "rev-vdW-DF2": -0.62, "RPBE": -0.85, "ωB97M-V on a cluster": -0.69}, {"member": "H₂(OH)", "r²SCAN+rVV10": -0.66, "CCSD(T) on a cluster": -0.57, "HSE06-D3(BJ)": -0.48, "rev-vdW-DF2": -0.56, "RPBE": -0.84, "ωB97M-V on a cluster": -0.62}, {"member": "H₂Cl", "r²SCAN+rVV10": -0.51, "CCSD(T) on a cluster": -0.39, "HSE06-D3(BJ)": -0.29, "rev-vdW-DF2": -0.41, "RPBE": -0.73, "ωB97M-V on a cluster": -0.44}, {"member": "H₂F", "r²SCAN+rVV10": -0.69, "CCSD(T) on a cluster": -0.62, "HSE06-D3(BJ)": -0.51, "rev-vdW-DF2": -0.58, "RPBE": -0.78, "ωB97M-V on a cluster": -0.65}, {"member": "H₃", "r²SCAN+rVV10": -0.48, "CCSD(T) on a cluster": -0.4, "HSE06-D3(BJ)": -0.3, "rev-vdW-DF2": -0.4, "RPBE": -0.61, "ωB97M-V on a cluster": -0.44}, {"member": "I₃", "r²SCAN+rVV10": -0.21, "HSE06-D3(BJ)": 0.28, "rev-vdW-DF2": -0.04, "RPBE": -0.91, "ωB97M-V on a cluster": 0.07}], "agreement": {"margin": 0.03, "all methods but RPBE and ωB97M-V on a cluster and CCSD(T) on a cluster": {"on_each_member's_sign": {"agree": 9, "disagree": 2, "too_close_to_tell": 1}, "on_each_pair's_order": {"agree": 58, "disagree": 0, "too_close_to_tell": 8}}, "all methods": {"on_each_member's_sign": {"agree": 9, "disagree": 2, "too_close_to_tell": 1}, "on_each_pair's_order": {"agree": 30, "disagree": 23, "too_close_to_tell": 13}}, "HSE06-D3(BJ) against r²SCAN+rVV10": {"on_each_member's_sign": {"agree": 9, "disagree": 2, "too_close_to_tell": 1}, "on_each_pair's_order": {"agree": 60, "disagree": 0, "too_close_to_tell": 6}, "mean_difference": 0.242, "mean_absolute_difference_as_percent_of_the_mean_size": 46.6, "mean_absolute_difference_in_changes_between_members_as_percent_of_their_mean_size": 47.7}, "rev-vdW-DF2 against r²SCAN+rVV10": {"on_each_member's_sign": {"agree": 12, "disagree": 0}, "on_each_pair's_order": {"agree": 58, "disagree": 0, "too_close_to_tell": 8}, "mean_difference": 0.122, "mean_absolute_difference_as_percent_of_the_mean_size": 23.6, "mean_absolute_difference_in_changes_between_members_as_percent_of_their_mean_size": 14.4}, "RPBE against r²SCAN+rVV10": {"on_each_member's_sign": {"agree": 12, "disagree": 0}, "on_each_pair's_order": {"agree": 31, "disagree": 19, "too_close_to_tell": 16}, "mean_difference": -0.278, "mean_absolute_difference_as_percent_of_the_mean_size": 53.4, "mean_absolute_difference_in_changes_between_members_as_percent_of_their_mean_size": 102.9}, "ωB97M-V on a cluster against r²SCAN+rVV10": {"on_each_member's_sign": {"agree": 11, "disagree": 1}, "on_each_pair's_order": {"agree": 60, "disagree": 0, "too_close_to_tell": 6}, "mean_difference": 0.0933, "mean_absolute_difference_as_percent_of_the_mean_size": 17.9, "mean_absolute_difference_in_changes_between_members_as_percent_of_their_mean_size": 36.2}, "CCSD(T) on a cluster against r²SCAN+rVV10": {"on_each_member's_sign": {"agree": 6, "disagree": 0}, "on_each_pair's_order": {"agree": 11, "disagree": 0, "too_close_to_tell": 4}, "mean_difference": 0.085, "mean_absolute_difference_as_percent_of_the_mean_size": 13.4, "mean_absolute_difference_in_changes_between_members_as_percent_of_their_mean_size": 18.9}}}]}